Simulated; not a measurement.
{"formula": "BaPd2F6", "space_group": "I4/mmm", "property": "refractive index and optical absorption", "method": {"name": "r²SCAN by independent particles, moved to HSE06's gap, without excitons, local fields, phonons or spin–orbit coupling", "program": "dft", "known_error": "We have no test on magnets, and in our tests on 54 other crystals with direct gaps over 1.2 eV, it missed the refractive index measured below the gap by 3% on average."}, "notes": ["The onsets share the error of HSE06's gap. In our one test on a magnet of a 4d or 5d metal HSE06's gap was about 2 eV wider than the measured one, and in 44 magnetic insulators of 3d metals it missed by 0.7 eV on average.", "The remaining notes are on the crystal's structure and ground state.", "r²SCAN can choose the wrong magnetic order, or give one to a crystal that really has none."], "caution": "Some of these results are doubtful; see the notes after them.", "structure": {"cell": {"a": 4.531, "c": 13.973}, "sites": [["Ba", "2a", 0, 0, 0], ["Pd", "4d", 0, 0.5, 0.25], ["F", "4e", 0, 0, 0.2457], ["F", "8g", 0, 0.5, 0.1035]], "relaxed_in": "r²SCAN", "starting_structure": "a calculated one from the Alexandria database"}, "values": {"refractive_index_at_long_wavelengths": 2.02, "electronic_permittivity": 4.06, "refractive_index_at_589_nm": 2.32, "refractive_index_at_589_nm_by_polarisation": {"across c": 2.56, "along c": 1.73}, "birefringence_at_long_wavelengths": 0.463, "birefringence_at_589_nm": 0.855, "abbe_number": null, "onset_of_direct_absorption_at_1_per_μm_eV": 2.61, "onset_above_band_gap_eV": 0.0, "onset_of_direct_absorption_at_10_per_μm_eV": 2.62, "direct_absorption_at_589_nm_per_μm": 0, "efficiency_of_an_ideal_solar_cell_0.5_μm_thick_by_direct_absorption_percent": 10.4}, "ground_state": {"method": "r²SCAN", "program": "dft", "energy_above_hull_meV_per_atom": 72, "magnetic_order": "antiferromagnetic"}, "notes_on_the_results": {"notes": ["Every transition is moved up by 1.84 eV, which makes the least direct gap 2.61 eV, as in HSE06. That is also its band gap.", "The transition across r²SCAN's least direct gap is weak: its Kane energy 2|p|²/m is 0.42 eV, as a mean over polarisations (0.63 across c and 0.00 along c). The first transition at that point whose mean Kane energy is 1 eV or more lies 1.68 eV higher. But absorption is strong just above that gap, so the transition across the least direct gap doesn't describe the edge.", "Some polarisation reaches 1 per μm at 2.61 eV, and at 3.80 eV all of them do, a spread of 1.18 eV. By axis, it is first reached at 2.61 eV across c and 3.80 eV along c.", "Up to 10 eV, the mean ε₂, smoothed by 0.1 eV, has 6 peaks, of which the lowest in energy and the most prominent are 8.1 at 2.9 eV, 3.4 at 4.5 eV, 0.99 at 5.4 eV and 2.7 at 7.1 eV.", "The mean index rises by 0.6586 from 656 to 486 nm, for an Abbe number of 2.0, which doesn't count, since the crystal absorbs at or near those wavelengths.", "Sunlight (AM1.5G) offers 4.9 mA/cm² above the band gap of 2.61 eV, of which a film 500 nm thick on a mirror, with no reflection at its front, absorbs 4.9. With only the radiative loss of a perfect absorber with that gap, a film's efficiency would be 10.4%. That is as uncertain as the absorption near the edge.", "The shift exceeds the gap that it corrects, so the strength of the absorption near the edge is uncertain. Where that absorption is strong, the index is uncertain too, even at long wavelengths. In a magnet one shift for all transitions is crude, and those within an ion's own shell, which colour many such crystals, are missing.", "The order of its spins splits polarisations that the given structure makes alike, so the spread of the onsets is unsure, and the birefringence may owe something to that order.", "The remaining notes are on the crystal's structure and ground state.", "Without a U, the gap in r²SCAN of a compound with moments on an open d shell can be several times too narrow."]}, "run_times": {"this_property": ["HSE06 single point with band energies (18 atoms, 36 k-points, bands at 7 k-points, spin-polarised): 36 s on 16 vCPUs (AMD EPYC).", "r²SCAN single point with independent-particle optics (18 atoms, 144 k-points, 36-point k-mesh for the optics, 178 bands, k·p interpolation between the k-points, spin-polarised): 48 s on 16 vCPUs (AMD EPYC).", "r²SCAN single point with independent-particle optics (18 atoms, 144 k-points, 1 k-point for the optics, 55 empty bands, spin-polarised): 20 s on 16 vCPUs (AMD EPYC).", "Together these used 28 vCPU-minutes."]}}